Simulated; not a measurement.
{"formula": "LaIr3Al5", "space_group": "Pnma", "property": "electric field gradients and quadrupole couplings", "method": {"name": "r²SCAN", "program": "dft", "known_error": "These runs use's own PAW data, which differ from the ground state's."}, "notes": ["The gradients are for atoms at rest. Vzz is the tensor's principal value of largest size. A coupling is the size of eQVzz/h, for the isotope's tabulated quadrupole moment Q (Stone, IAEA, INDC(NDS)-0833, 2021). A site's number counts its element's sites in the structure's order.", "Spin–orbit coupling is left out, which can move the gradients at and beside Ir. In our tests it moved some heavy elements' by next to nothing, and Bi's in Bi₂Se₃ by over half."], "caution": "Some of these results are doubtful; see the notes after them.", "structure": {"cell": {"a": 19.824, "b": 4.091, "c": 7.484}, "sites": [["La", "4c", 0.1419, 0.25, 0.0939], ["Ir", "4c", 0.2214, 0.25, 0.5365], ["Ir", "4c", 0.4029, 0.25, 0.9432], ["Ir", "4c", 0.4324, 0.25, 0.3359], ["Al", "4c", 0.0202, 0.25, 0.3912], ["Al", "4c", 0.1061, 0.25, 0.659], ["Al", "4c", 0.2803, 0.25, 0.8412], ["Al", "4c", 0.3055, 0.25, 0.2419], ["Al", "4c", 0.4853, 0.25, 0.6401]], "relaxed_in": "r²SCAN", "starting_structure": "a guess, made by putting other elements into another crystal's structure, and relaxing or resizing it with learned potentials"}, "values": {"sites": {"La": {"Vzz_1e21_V_per_m2": 7.69, "asymmetry": 0.88, "isotope": "139La", "quadrupole_coupling_size_MHz": 38.3, "highest_NQR_line_MHz": 7.53}, "Ir1": {"Vzz_1e21_V_per_m2": -4.04, "asymmetry": 0.5, "Vzz_axis": "at 55° to its shortest bond (to Al)", "isotope": "191Ir", "quadrupole_coupling_size_MHz": 79.8, "highest_NQR_line_MHz": 41.5}, "Ir2": {"Vzz_1e21_V_per_m2": -17.8, "asymmetry": 0.28, "Vzz_axis": "at 41° to its shortest bond (to Al)", "isotope": "191Ir", "quadrupole_coupling_size_MHz": 351, "highest_NQR_line_MHz": 178}, "Ir3": {"Vzz_1e21_V_per_m2": 13.5, "asymmetry": 0.76, "Vzz_axis": "along b", "isotope": "191Ir", "quadrupole_coupling_size_MHz": 266, "highest_NQR_line_MHz": 145}, "Al1": {"Vzz_1e21_V_per_m2": -2.25, "asymmetry": 0.72, "isotope": "27Al", "quadrupole_coupling_size_MHz": 7.97, "highest_NQR_line_MHz": 2.21}, "Al2": {"Vzz_1e21_V_per_m2": 2.84, "asymmetry": 0.03, "isotope": "27Al", "quadrupole_coupling_size_MHz": 10.1, "highest_NQR_line_MHz": 3.02}, "Al3": {"Vzz_1e21_V_per_m2": 2.43, "asymmetry": 0.49, "isotope": "27Al", "quadrupole_coupling_size_MHz": 8.61, "highest_NQR_line_MHz": 2.48}, "Al4": {"Vzz_1e21_V_per_m2": 0.79, "asymmetry": 0.49, "isotope": "27Al", "quadrupole_coupling_size_MHz": 2.81, "highest_NQR_line_MHz": 0.808}, "Al5": {"Vzz_1e21_V_per_m2": -1.53, "asymmetry": 0.33, "isotope": "27Al", "quadrupole_coupling_size_MHz": 5.43, "highest_NQR_line_MHz": 1.6}}}, "ground_state": {"method": "r²SCAN", "program": "dft", "energy_above_hull_meV_per_atom": 6, "magnetic_order": "none"}, "notes_on_the_results": {"notes": ["At Ir1, a coarser mesh of k-points changes the gradient by 16%.", "By Löwdin's projections in the DFT code, Ir1's d orbitals hold 8.23 electrons, and dxy + dx²−y² − (dxz + dyz)/2 − dz² is +0.03, with z along the axis of Vzz; Ir2's d orbitals hold 8.16 electrons, and dxy + dx²−y² − (dxz + dyz)/2 − dz² is −0.01, with z along the axis of Vzz; Ir3's d orbitals hold 8.22 electrons, and dxy + dx²−y² − (dxz + dyz)/2 − dz² is −0.01, with z along the axis of Vzz. These counts move charge from anions to cations, so they compare only between sites with like neighbours, and to about 0.03 electron. A positive imbalance makes Vzz more positive, but uneven p orbitals, which aren't counted, often outweigh it.", "The gradient at Ir1, Ir2 and Ir3 is less sure than the known error says.", "At La, Al1, Al2, Al3, Al4 and Al5, a coarser mesh of k-points may change the gradient by up to a quarter, or by 0.04 × 10²¹ V/m² where it is small.", "Where the asymmetry is near 1, Vzz's sign and axis say little."]}, "run_times": {"this_property": ["r²SCAN single point with electric field gradients (36 atoms, 180 k-points): 4.0 min on 4 vCPUs (Intel Xeon).", "r²SCAN single point with electric field gradients on a coarser k-mesh as a check (36 atoms, 100 k-points): 39 s on 4 vCPUs (AMD EPYC).", "r²SCAN single point (36 atoms, 160 k-points): 52 s on 16 vCPUs (AMD EPYC).", "Together these used 33 vCPU-minutes."]}}